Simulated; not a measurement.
{"formula": "K2P2S6", "space_group": "Immm", "property": "a calculation that gave no result", "of": {"calculation": "a search for hops corrected by DFT", "settings": {"ion": "K", "by": "interstitial", "directions": 1}}, "method": {"name": "a search for hops corrected by DFT, for the crystal as relaxed in r²SCAN+rVV10", "program": "UPET 0.3.1, and the DFT code"}, "notes": ["The remaining notes are on the crystal's structure and ground state.", "The gap in r²SCAN+rVV10 is typically 20 to 30% too narrow, by our tests."], "structure": {"cell": {"a": 6.828, "b": 8.12, "c": 9.082}, "sites": [["K", "4g", 0, 0.2581, 0], ["P", "4i", 0, 0, 0.3383], ["S", "4h", 0, 0.1926, 0.5], ["S", "8m", 0.2478, 0, 0.2267]], "relaxed_in": "r²SCAN+rVV10", "starting_structure": "a calculated one from the Materials Project"}, "ground_state": {"method": "r²SCAN+rVV10", "program": "dft", "energy_above_hull_meV_per_atom": 0, "magnetic_order": "none"}, "notes_on_the_results": {"notes": ["No barrier is given for interstitial K, since one candidate hop's saddle wasn't reached or wasn't sought, and the learned potential's rough energy halfway along it, 0.52 eV in this supercell, leaves open that this hop gives a lower path, once 0.29 eV is allowed for that energy's error. The search ran in the learned potential PET-MAD, in a supercell of 80 atoms that repeats every 13.7 Å, with the crystal's lattice held. The interstitial is made by adding K⁺, against a uniform background charge. As the potential relaxes it in this supercell, without DFT, the interstitial can rest in several forms. Form A is at (0.28, 0.00, 0.00), with 6 S at 2.92 to 3.27 Å, 2 P at 3.62 Å and 2 K at 3.32 to 3.45 Å (2 atoms of S have moved up to 1.1 Å). Form B, which is 0.36 eV higher, is a pair of K atoms 3.02 Å apart that share one K site. Form C, which is 0.51 eV higher, is a pair of K atoms 2.81 Å apart that share one K site. Form D, which is 0.72 eV higher, is at (0.00, 0.50, 0.00), with 8 S at 3.19 to 3.51 Å, 4 P at 3.62 to 3.66 Å and 2 K at 2.92 Å. In r²SCAN+rVV10, form A is the lowest, and form B is 0.36 eV higher and form C is 0.47 eV higher. Energies are counted from the interstitial's lowest form, and the potential's values, in the same supercell, are in brackets. Those values, all of the potential's other figures below and the lengths of the hops come from structures that the potential relaxed and DFT didn't. The interstitial's hops calculated in r²SCAN+rVV10 are one from form A to form C, in which 2 atoms move together, by 2.45 and 1.43 Å, with its saddle at 0.54 eV (0.55); one from form A to form C, in which 2 atoms move together, by 4.45 and 1.37 Å, at 0.56 eV (0.55). For the form that is 0.36 eV higher and the form that is 0.47 eV higher, DFT's energy is that of a structure which the potential relaxed and DFT didn't. The potential's own energies, on structures that it relaxed and DFT didn't, give 0.55 eV in this supercell. Taken as they stand, DFT's give a path along a at 0.56 eV. That figure is at best an upper limit, and doesn't count as a value. The potential's own figures are also in doubt, since the interstitial's forms shift against each other by 0.51 eV between supercells of 80 and 320 atoms. Within one search, any second potential only recalculates the energies, with no atom moved, and its figures aren't given here."]}, "run_times": {"this_calculation": ["The learned potential PET-MAD, relaxations and nudged elastic bands for an interstitial's hops, then single points of the smaller cell in PET-OMat (81 atoms, at least 16 paths, minima and saddles relaxed again with 321 atoms): 60 min on 16 vCPUs (AMD EPYC).", "The learned potential PET-MAD, finite-difference Hessian to precondition DFT's steps, 5 runs (81 atoms): 57 to 90 s each on 4 vCPUs (AMD EPYC), summing to 6.3 min.", "r²SCAN+rVV10 single point, 8 runs (81 atoms, 1 k-point, charged cell): 10 to 27 s each on 16 vCPUs (Intel Xeon), summing to 2.4 min.", "Together these used 17 vCPU-hours."]}}